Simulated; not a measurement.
{"formula": "GaGeTe3", "space_group": "Cmc2_1", "property": "one free layer's structure and bands, and the energy to peel it off the crystal", "method": {"name": "r²SCAN+rVV10", "program": "dft", "known_error": "In our tests its exfoliation energies lay within the wide scatter of measurements for three crystals and 35% under the one measurement for a fourth, and of gapless layers only graphene has been compared, whose work function it put 0.3 eV too low."}, "notes": ["The layer's values leave out spin–orbit coupling.", "The shortest contact between the crystal's layers is Te–Te.", "The layer was relaxed with about 14 Å of vacuum between its images, keeping its symmetry, and wasn't tested for distortions or unstable vibrations. Its cell is converged to about 0.3% by its stress, with any steps made between relaxations in fixed cells.", "The space group and the ground state are the bulk crystal's, as are the sizes of the errors in the later notes, though their warnings about the method hold for the layer too."], "structure": {"free_layer": {"layer_group_in_its_standard_setting": "pm2_1n", "cell": {"a": 3.984, "b": 6.912, "gamma": 90.0}, "columns": ["element", "x", "y", "height_Å"], "atoms": [["Ga", 0.5, 0.5317, -2.669], ["Ga", 0.0, 0.0317, 2.669], ["Ge", 0.0, 0.9688, -1.907], ["Ge", 0.5, 0.4688, 1.907], ["Te", 0.0, 0.6887, -4.017], ["Te", 0.5, 0.1677, -3.32], ["Te", 0.5, 0.7257, -0.425], ["Te", 0.0, 0.2257, 0.425], ["Te", 0.0, 0.6677, 3.32], ["Te", 0.5, 0.1887, 4.017]], "relaxed_in": "r²SCAN+rVV10"}, "bulk_crystal": {"cell": {"a": 4.066, "b": 21.226, "c": 6.875}, "sites": [["Ga", "4a", 0, 0.123, 0], ["Ge", "4a", 0, 0.3356, 0.0663], ["Te", "4a", 0, 0.0975, 0.3694], ["Te", "4a", 0, 0.2297, 0.8081], ["Te", "4a", 0, 0.4383, 0.3393]], "relaxed_in": "r²SCAN+rVV10", "starting_structure": "a calculated one from the Alexandria database"}}, "values": {"exfoliation_energy_meV_per_Å2": 18.5, "exfoliation_energy_meV_per_atom": 52, "layer_band_gap_eV": 0.0, "layer_states_at_fermi_level_per_eV_per_atom": 0.49, "layer_work_function_eV": 5.16, "layer_magnetic_order": "none", "layer_thickness_between_outermost_nuclei_Å": 8.03, "layer_strain_when_freed_percent": {"least": -2.0, "greatest": 0.5}, "layer_spacing_in_the_crystal_Å": 10.61, "shortest_contact_between_layers_Å": 3.95}, "ground_state": {"method": "r²SCAN+rVV10", "program": "dft", "energy_above_hull_meV_per_atom": 72, "magnetic_order": "none"}, "run_times": {"this_property": ["r²SCAN+rVV10 single point, 11 runs (10 atoms): from 15 s (112 k-points, cell with vacuum) to 61 s (784 k-points) on 16 vCPUs (AMD EPYC), summing to 6.5 min.", "r²SCAN+rVV10 relaxation in a fixed cell, 4 runs (10 atoms, 112 k-points, cell with vacuum): from 25 s (5 steps) to 31 s (6 steps) on 16 vCPUs (AMD EPYC), summing to 1.8 min.", "r²SCAN+rVV10 single point with band energies (10 atoms, 112 k-points, bands at 94 k-points, cell with vacuum): 31 s on 16 vCPUs (AMD EPYC).", "Together these used 2.3 vCPU-hours."]}}